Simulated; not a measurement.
{"material": "amorphous SiO₂/largely crystalline HfO₂ with an oxide layer of 75% Sm and 25% Ta", "family": "dipole layers between amorphous silica and largely crystalline hafnia", "design": {"dopant": "Sm", "codopant": "Ta", "share": 25}, "added_cations_1e14_per_cm2": {"Sm": 5.44, "Ta": 1.81}, "method": "Learned potentials made this structure. NEP89 quenched the two films, and PET-MAD relaxed them, and then, with every mass set to 25 u, melted the middle of the stack at 5000 K, held it at 3200 K for 4.5 ps, cooled it to 1400 K in 9 ps and then to 100 K, and relaxed it. r²SCAN in our DFT code at 500 eV (PAW, Γ point, dipole correction) then relaxed it for up to 12 steps, towards 0.12 eV/Å. Atoms tagged 0 stayed where the potentials put them, and those tagged 2 moved as one body. The undoped stacks' and crystalline oxides' values were calculated beforehand in our DFT code, with the same PAW files. A threshold shift is the vacuum step of a blank, which is the same stack with a layer of HfO₂, less this stack's. The learned potential is poor for open 4f shells, so it melted Y in place of Sm, and only the DFT relaxation tells the two apart. There Sm is trivalent, with its 4f electrons held in the core, so their levels are left out of the gap.", "check_against_measurements": "This method missed its check: for six elements, differences between mean shifts were 0.32 V off, where 0.25 was allowed and predicting no change gives 0.44. That supports a large change's direction, and not its size. The other quantities are unchecked. No measured shift was compared for Sm.", "limits": "There is no silicon channel, gate metal or fixed charge, and the layer was put at the interface by hand. The potentials have no explicit long-range electrostatics. PET-MAD's energies favour large dipoles more than r²SCAN's do, so it probably exaggerates differences between layers. The slab's free faces can set its gap. The melt's height is fixed by an assumed volume for each oxide, which the added thickness mostly repeats.", "note": "This is one small glass. Its step scatters from glass to glass by 0.6 to 1.2 V, depending on the layer, so only the mean of many is a prediction. A state's shares are as our DFT code divides it among the atoms, and another division would give other shares.", "caution": "Some of these results are doubtful; see the notes after them.", "zero_of_the_shifts": "The blank only adds HfO₂ to HfO₂, which should shift nothing, yet its vacuum step lies 0.26 ± 0.05 V from that of the stack with no layer, for an unknown cause. So the zero of these shifts is unsure by about that much, and those from the blank were mostly more negative than the measured ones.", "threshold_shift_of_all_cells_V": {"mean": -0.351, "standard_error": 0.07, "cells": 128, "mean_from_the_stack_with_no_layer": -0.087}, "r2SCAN": {"vacuum_step_hafnia_less_silica_eV": -0.181, "slab_gap_eV": 4.273, "highest_filled_state_shares": {"O": 0.95, "Si": 0.0, "Hf": 0.05, "Ta": 0.0, "Sm": 0.0}, "lowest_empty_state_shares": {"O": 0.63, "Si": 0.11, "Hf": 0.04, "Ta": 0.06, "Sm": 0.17}, "threshold_shift_V": -0.593, "largest_force_left_eV_per_angstrom": 0.121, "dopants": {"Sm": {"effective_coordination_number": 5.8, "oxygen_bond_angstrom": 2.347, "share_of_its_oxygens_on_Si": 0.39, "share_of_its_oxygens_on_Hf": 0.57}, "Ta": {"effective_coordination_number": 5.28, "oxygen_bond_angstrom": 1.934, "share_of_its_oxygens_on_Si": 0.09, "share_of_its_oxygens_on_Hf": 0.64}}, "Si_O_Si_bridges": 43, "oxygens_on_one_Si": 10, "O_O_bonds": 0}, "structure_from_the_learned_potentials": {"cell_angstrom": [10.5, 10.5, 29.0], "elements": "O O O O O O Si O O O O Si O Si O O O O O O Si Si O O O Si O O Si Si O O Si O O O Si Si O O O Si O Si O Si O O O O O Si Si Si O O Si Si O Si O Si O Si O O O Si O O O Si O O O Hf O O O Hf Hf Hf O O O Hf Hf O O O O O O O O O O O Hf O O Hf O Hf O Hf O O Hf Hf O O Hf O O Hf Hf Hf O O O O O Hf Hf Hf O O O O O O Hf O O O Hf Hf O O Hf Hf O O Ta O O O O O Sm O O O O Sm O O O O Sm Sm Sm O Sm Ta", "tags": "1000110101101101010001000110101111010011010010111001100011011011001000101211222212112122121222211111122121122121211221122221211112122112111222121111111111111111111111", "positions_angstrom": [[2.461, 4.59, 11.924], [0.661, 9.747, 8.013], [6.392, 0.08, 5.748], [7.056, 6.276, 7.638], [9.39, 1.228, 11.76], [6.396, 4.958, 9.641], [3.548, 4.322, 8.26], [0.982, 0.533, 12.992], [1.014, 5.761, 5.39], [2.601, 8.588, 9.989], [8.552, 8.694, 12.419], [2.032, 4.522, 5.689], [4.74, 7.032, 11.016], [6.696, 9.285, 9.759], [0.21, 8.219, 5.895], [8.615, 2.176, 9.35], [8.786, 9.761, 6.738], [3.777, 5.347, 9.458], [6.623, 9.384, 8.162], [3.448, 2.837, 8.907], [7.683, 5.137, 8.569], [3.968, 8.538, 10.951], [4.848, 4.446, 7.291], [6.923, 8.059, 5.813], [3.56, 4.6, 5.037], [10.281, 6.215, 9.4], [6.436, 7.942, 14.179], [0.083, 6.417, 7.802], [1.764, 9.843, 9.264], [8.781, 2.547, 7.762], [7.366, 7.882, 10.247], [4.968, 4.705, 11.857], [9.299, 5.569, 13.314], [3.677, 8.884, 12.499], [0.452, 0.403, 5.635], [0.94, 2.657, 11.149], [10.4, 6.648, 6.191], [6.131, 1.59, 6.316], [10.037, 7.536, 10.382], [10.415, 4.649, 12.562], [1.228, 3.154, 5.24], [3.72, 3.816, 12.606], [7.602, 1.926, 6.875], [0.953, 1.858, 6.201], [0.801, 5.148, 10.06], [5.069, 4.354, 5.684], [8.817, 5.581, 9.59], [5.199, 9.482, 10.392], [6.917, 2.076, 11.57], [2.431, 1.623, 6.811], [10.278, 2.245, 7.255], [0.537, 1.145, 11.563], [8.094, 1.429, 10.724], [3.51, 1.493, 8.003], [5.62, 2.829, 5.364], [5.017, 1.381, 7.469], [8.613, 7.56, 11.253], [7.683, 8.922, 13.81], [8.871, 6.285, 5.705], [5.07, 5.496, 10.424], [0.925, 0.132, 10.382], [7.275, 6.494, 6.046], [8.382, 6.205, 12.117], [0.981, 4.257, 11.419], [2.263, 4.556, 7.301], [8.531, 4.134, 7.63], [7.671, 10.443, 10.261], [10.399, 9.663, 6.568], [6.222, 5.468, 5.291], [3.064, 0.186, 8.812], [2.677, 7.321, 14.52], [7.186, 9.444, 6.627], [6.845, 4.098, 16.912], [4.167, 10.242, 23.95], [9.748, 1.243, 18.17], [0.609, 10.317, 17.588], [9.404, 2.596, 21.949], [7.664, 7.802, 23.905], [7.669, 10.245, 23.953], [5.915, 3.843, 23.533], [7.631, 5.471, 18.511], [7.666, 1.185, 22.428], [0.719, 1.374, 20.353], [6.267, 9.415, 16.98], [4.165, 2.549, 23.9], [0.634, 5.476, 18.623], [4.17, 6.429, 22.427], [9.416, 0.065, 22.139], [7.606, 9.167, 19.734], [4.164, 4.992, 23.958], [4.181, 6.842, 20.396], [2.41, 2.589, 21.948], [0.67, 4.989, 23.963], [9.412, 7.843, 21.947], [5.918, 0.066, 22.136], [5.751, 1.186, 18.039], [8.852, 9.037, 14.965], [3.799, 4.386, 14.098], [5.735, 2.49, 19.646], [3.972, 8.168, 16.741], [4.257, 9.164, 19.266], [5.919, 9.094, 23.525], [5.912, 2.593, 21.945], [4.406, 10.243, 17.333], [7.665, 4.994, 23.962], [9.438, 8.143, 19.784], [0.646, 0.369, 15.66], [0.66, 2.547, 23.903], [9.414, 3.844, 23.537], [5.863, 7.935, 19.862], [5.918, 5.314, 22.143], [5.991, 6.781, 18.24], [7.666, 6.432, 22.433], [2.231, 6.865, 18.431], [5.134, 5.972, 15.506], [2.42, 9.091, 23.526], [0.67, 6.426, 22.43], [9.655, 2.506, 19.739], [3.882, 0.181, 15.455], [2.426, 7.838, 21.941], [7.659, 2.551, 23.906], [4.174, 7.8, 23.898], [9.418, 5.317, 22.151], [2.585, 8.109, 19.884], [4.166, 1.18, 22.425], [9.672, 7.486, 16.246], [0.572, 6.612, 20.339], [7.739, 1.627, 20.031], [9.372, 9.142, 17.666], [0.675, 7.797, 23.897], [4.178, 1.369, 20.4], [2.418, 5.311, 22.14], [9.417, 9.096, 23.53], [0.574, 6.049, 16.623], [9.446, 6.739, 18.375], [0.668, 10.238, 23.956], [6.082, 7.502, 16.326], [2.536, 2.164, 19.541], [8.585, 1.947, 15.639], [2.414, 0.063, 22.137], [0.665, 1.179, 22.43], [2.416, 3.843, 23.533], [1.197, 8.536, 16.385], [5.919, 7.842, 21.941], [7.509, 3.383, 15.342], [4.041, 3.177, 18.555], [9.292, 4.244, 18.75], [9.83, 6.649, 14.34], [6.572, 4.232, 19.568], [7.265, 10.482, 13.691], [4.47, 6.578, 13.53], [1.18, 3.658, 19.256], [0.783, 9.121, 19.468], [7.87, 6.598, 16.47], [8.321, 4.496, 14.086], [5.595, 1.212, 13.014], [2.483, 0.639, 18.12], [3.828, 2.25, 12.421], [2.815, 5.107, 16.698], [7.683, 6.66, 20.274], [4.48, 3.982, 16.299], [9.545, 0.576, 14.237], [2.285, 9.683, 14.453], [5.939, 2.687, 14.686], [7.745, 0.168, 18.135], [2.473, 6.91, 16.394]]}, "structure_after_r2SCAN": {"cell_angstrom": [10.5, 10.5, 29.0], "elements": "O O O O O O Si O O O O Si O Si O O O O O O Si Si O O O Si O O Si Si O O Si O O O Si Si O O O Si O Si O Si O O O O O Si Si Si O O Si Si O Si O Si O Si O O O Si O O O Si O O O Hf O O O Hf Hf Hf O O O Hf Hf O O O O O O O O O O O Hf O O Hf O Hf O Hf O O Hf Hf O O Hf O O Hf Hf Hf O O O O O Hf Hf Hf O O O O O O Hf O O O Hf Hf O O Hf Hf O O Ta O O O O O Sm O O O O Sm O O O O Sm Sm Sm O Sm Ta", "tags": "1000110101101101010001000110101111010011010010111001100011011011001000101211222212112122121222211111122121122121211221122221211112122112111222121111111111111111111111", "positions_angstrom": [[2.521, 4.695, 11.919], [0.661, 9.747, 8.013], [6.392, 0.08, 5.748], [7.056, 6.276, 7.638], [9.484, 1.355, 11.711], [6.401, 4.951, 9.61], [3.548, 4.322, 8.26], [1.164, 0.691, 12.866], [1.014, 5.761, 5.39], [2.633, 8.622, 9.988], [8.725, 8.747, 12.334], [2.032, 4.522, 5.689], [4.8, 7.121, 10.862], [6.78, 9.339, 9.751], [0.21, 8.219, 5.895], [8.629, 2.207, 9.34], [8.786, 9.761, 6.738], [3.777, 5.372, 9.431], [6.623, 9.384, 8.162], [3.448, 2.837, 8.907], [7.683, 5.137, 8.569], [4.056, 8.63, 10.854], [4.848, 4.446, 7.291], [6.923, 8.059, 5.813], [3.56, 4.6, 5.037], [10.298, 6.208, 9.382], [6.683, 8.015, 14.114], [0.083, 6.417, 7.802], [1.764, 9.848, 9.251], [8.781, 2.547, 7.762], [7.411, 7.918, 10.238], [5.024, 4.83, 11.811], [9.41, 5.624, 13.229], [3.889, 9.002, 12.413], [0.452, 0.403, 5.635], [1.054, 2.733, 10.996], [10.4, 6.648, 6.191], [6.131, 1.59, 6.316], [10.086, 7.54, 10.33], [10.482, 4.691, 12.44], [1.228, 3.154, 5.24], [3.798, 3.946, 12.597], [7.602, 1.926, 6.875], [0.953, 1.858, 6.201], [0.885, 5.187, 9.98], [5.069, 4.354, 5.684], [8.833, 5.578, 9.581], [5.271, 9.58, 10.312], [6.934, 2.08, 11.55], [2.431, 1.623, 6.811], [10.278, 2.245, 7.255], [0.622, 1.246, 11.463], [8.132, 1.472, 10.731], [3.51, 1.493, 8.003], [5.62, 2.829, 5.364], [5.017, 1.381, 7.469], [8.679, 7.587, 11.214], [7.921, 9.027, 13.736], [8.871, 6.285, 5.705], [5.092, 5.558, 10.356], [0.908, 0.168, 10.317], [7.275, 6.494, 6.046], [8.412, 6.238, 12.079], [1.084, 4.314, 11.34], [2.263, 4.556, 7.301], [8.531, 4.134, 7.63], [7.796, 10.463, 10.234], [10.399, 9.663, 6.568], [6.222, 5.468, 5.291], [3.064, 0.186, 8.812], [2.775, 7.415, 14.296], [7.186, 9.444, 6.627], [6.99, 4.433, 16.726], [4.641, 10.446, 23.703], [10.246, 1.483, 17.986], [1.035, 10.51, 17.468], [9.878, 2.8, 21.701], [8.137, 8.006, 23.657], [8.143, 10.449, 23.706], [6.389, 4.047, 23.285], [8.079, 5.722, 18.283], [8.14, 1.389, 22.18], [1.163, 1.552, 20.124], [6.585, 9.581, 16.844], [4.639, 2.754, 23.652], [1.156, 5.635, 18.312], [4.644, 6.634, 22.179], [9.89, 0.27, 21.892], [8.051, 9.386, 19.52], [4.638, 5.197, 23.711], [4.622, 7.09, 20.157], [2.884, 2.793, 21.7], [1.144, 5.193, 23.715], [9.886, 8.047, 21.7], [6.392, 0.271, 21.888], [6.089, 1.558, 17.714], [9.124, 9.191, 14.849], [3.95, 4.557, 14.069], [6.19, 2.74, 19.467], [4.191, 8.631, 16.352], [4.688, 9.402, 19.003], [6.393, 9.299, 23.278], [6.386, 2.797, 21.697], [4.759, 10.555, 17.093], [8.139, 5.198, 23.715], [9.882, 8.34, 19.538], [0.972, 0.603, 15.549], [1.134, 2.751, 23.656], [9.888, 4.048, 23.29], [6.308, 8.227, 19.641], [6.392, 5.518, 21.895], [6.335, 6.981, 18.099], [8.14, 6.637, 22.185], [2.626, 7.244, 18.128], [4.863, 6.325, 15.678], [2.894, 9.296, 23.278], [1.144, 6.631, 22.183], [10.13, 2.773, 19.496], [4.315, 0.558, 15.167], [2.9, 8.043, 21.693], [8.133, 2.755, 23.658], [4.648, 8.004, 23.651], [9.892, 5.521, 21.903], [3.038, 8.344, 19.665], [4.64, 1.385, 22.178], [10.016, 7.674, 16.064], [1.08, 6.787, 20.069], [8.17, 1.861, 19.784], [9.804, 9.352, 17.504], [1.149, 8.002, 23.65], [4.646, 1.524, 20.161], [2.892, 5.515, 21.893], [9.891, 9.3, 23.283], [0.958, 6.275, 16.275], [9.939, 6.934, 18.108], [1.142, 10.442, 23.708], [6.285, 7.716, 16.24], [2.96, 2.381, 19.455], [8.637, 1.978, 15.797], [2.888, 0.267, 21.889], [1.139, 1.383, 22.182], [2.89, 4.047, 23.285], [1.535, 8.721, 16.186], [6.393, 8.046, 21.693], [7.662, 3.463, 15.317], [4.424, 3.504, 18.576], [9.74, 4.448, 18.375], [9.966, 6.756, 14.171], [7.091, 4.438, 19.358], [7.462, 10.562, 13.618], [4.655, 6.753, 13.396], [1.542, 3.859, 19.176], [1.227, 9.355, 19.3], [8.143, 6.854, 16.334], [8.546, 4.498, 14.051], [5.55, 1.173, 13.126], [2.932, 0.907, 17.892], [3.866, 2.393, 12.383], [2.858, 5.156, 16.914], [8.173, 6.884, 20.014], [4.609, 4.056, 16.339], [9.748, 0.806, 14.193], [2.549, 9.834, 14.371], [6.102, 2.856, 14.61], [8.162, 0.468, 17.847], [2.856, 7.013, 16.181]]}, "notes_on_the_results": {"known_limit": "Where our DFT code holds a lanthanide's 4f shell in the core, it uses pslibrary's PAW files with an added f projector. That projector was set by agreement with VASP, so a repeat in VASP isn't wholly independent. "}, "run_times": ["melt and quench of 2 cells with the learned potential PET-MAD, 64 runs (166 atoms): 3,091 to 5,809 s each on 4 vCPUs (AMD EPYC, Intel Xeon).", "r²SCAN relaxation in our DFT code, 128 runs (166 atoms): 147 to 1,119 s each on 16 vCPUs (AMD EPYC, Intel Xeon).", "HSE06 single point in our DFT code, 4 runs (166 atoms): 480 to 665 s each on 16 vCPUs (AMD EPYC)."]}